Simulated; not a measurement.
{"formula": "Sc2CrAl3", "space_group": "P6_3/mmc", "property": "Bader charges", "method": {"name": "r²SCAN, with Bader's analysis of the density", "program": "our DFT code", "known_error": "In our tests on over 100 crystals, our DFT code's and VASP's mean charges of an element differed by 0.01 e in the median, and by about 0.3 e at most, in perchlorates, where our DFT code's match a calculation with all the electrons."}, "notes": ["A Bader charge is not an oxidation state: in a salt it's usually smaller, and in an alloy it also counts how the atoms share the space.", "Our own script averages the atoms' charges, and gives any maximum of the density on a bond between two like atoms of a non-metal or metalloid to those atoms.", "Electrons between the atoms, as in an electride, count as an atom's unless the density has a maximum there.", "The remaining notes are on the crystal's structure and ground state.", "r²SCAN can give a metal moments that are too large, or that the real one lacks, and can choose the wrong order."], "structure": {"cell": {"a": 5.391, "c": 8.559}, "sites": [["Sc", "4f", "1/3", "2/3", 0.0582], ["Cr", "2a", 0, 0, 0], ["Al", "6h", 0.832, 0.664, 0.25]], "relaxed_in": "r²SCAN", "starting_structure": "a calculated one from the Alexandria database"}, "values": {"mean_charges_e": {"Sc": 1.4, "Cr": -0.8, "Al": -0.67}, "mean_basin_volumes_Å3": {"Sc": 12.8, "Cr": 20.5, "Al": 20.6}}, "ground_state": {"method": "r²SCAN", "program": "our DFT code", "energy_above_hull_meV_per_atom": 0, "magnetic_order": "ferromagnetic"}, "run_times": {"this_property": ["Our DFT code, r²SCAN single point with Bader charges (12 atoms, 486 k-points, spin-polarised): 23 s on 16 vCPUs (AMD EPYC)."]}}